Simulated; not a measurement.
{"property": "migration barrier of a dopant or an impurity", "host": "LiTaO3", "host_structure": "rhombohedral", "guest": "Be", "defect": "interstitial Be", "charge": 2, "unpaired_electrons": 0, "choice_of_charge": "Only this charge was tried. It needn't be the stable one at a given Fermi level.", "definition": "The highest point of the lowest path that was found on which the guest can travel without end in at least one direction, counted from the defect's lowest form (a form is a relaxed local minimum), at a fixed charge and spin. As for diffusion in equilibrium, the path needn't pass through that form, though a guest that starts there has to get out of it first. The guest may take a host atom's site while that atom stays beside it (within 3.3 Å for the lowest form, unless the path has a lower one, and about 4.7 Å on the way, or 0.3 Å more in the larger cell). It leaves out the energy to form the defect, and any trapping at others.", "method": "Plane-wave PAW DFT in our DFT code, on the host's r²SCAN lattice, with the supercell fixed and all atoms free. Forms were relaxed from many starts and joined by climbing-image elastic bands, in r²SCAN at 420 eV, in 80 sites with one mean-value k-point. The search then went on from its low forms and hops in 250 sites with the Γ point. In all it took 113 relaxations and 84 bands in r²SCAN. r²SCAN's barrier is from single points on the deciding structures, at 520 eV with one mean-value k-point. HSE06's adds to each of those the change from r²SCAN to HSE06 in the 80-site cell, where both relaxed the forms and the bands. HSE06 had no search of its own. The barrier has no spin polarisation. Single points at 420 eV, with the searches' k-points, then tested the lowest form and the highest saddle against r²SCAN's triplet and, if that lay under 2.5 eV above, against a start with opposite spins. Warnings about magnetism can come from those. A charged cell has a uniform background, and no correction, which would nearly cancel in a barrier. There is no zero-point, thermal, spin–orbit or added dispersion term.", "known_errors": "Against measured barriers of interstitials, r²SCAN missed 13 in covalent semiconductors, mostly silicon, by 0.11 eV on average (at worst 0.75 too low); 5 of H, Li and He in TiO₂, SnO₂ and In₂O₃ by 0.42 eV on average (at worst 1.15 too low); and 10 loosely measured ones, most in nitrides, by 0.43 eV on average (at worst 1.15 too low). HSE06 did about as well. None was of a halogen or in HfO₂, ZrO₂ or Al₂O₃, and a measured barrier can include trapping or be along a harder direction. The search can miss a lower form or path. A second one, with other random starts and twice the effort, moved 3 of 97 barriers by over 0.1 eV. VASP, on the same structures, came within 0.02 eV of 18 r²SCAN barriers of closed-shell defects in hosts with a gap, on average, and 0.11 at worst.", "migration_barrier_eV": {"r2SCAN": 0.46, "HSE06": 0.51}, "r2SCAN_barrier_is_for_travel": "within the (0 0 1) plane", "directions": {"about": "These are r²SCAN's as relaxed, and those by extent count from form A. Directions and planes are in the conventional cell, and stand for their equivalents, which together may span more dimensions than one path does. All but the lowest had a lighter search, and so are upper bounds.", "r2SCAN_barriers_by_extent_of_travel_eV": {"within the (0 0 1) plane": 0.46, "in all three dimensions": 0.8}}, "path": {"about": "Structures and energies here are r²SCAN's as relaxed, before the final single points, and energies count from form A. A letter stands for all of a form's copies by symmetry, and a hop may be taken either way. Up to five of the lowest forms are listed, with those on the path. Other atoms than those named may lie well off their sites.", "forms": {"A": {"r2SCAN_energy_eV": 0.0, "is": "Be between the sites, with a displaced Li atom 2.4 Å from it. Nearest to the guest are 3 O at 1.52 to 1.57 Å."}, "B": {"r2SCAN_energy_eV": 0.12, "is": "Be between the sites. Nearest to the guest are 3 O at 1.52 to 1.57 Å."}, "C": {"r2SCAN_energy_eV": 0.12, "is": "Be between the sites. Nearest to the guest are 3 O at 1.51 to 1.58 Å."}, "D": {"r2SCAN_energy_eV": 0.22, "is": "Be 0.6 Å from a site of Li, with a displaced Li atom 3.2 Å from it. Nearest to the guest are 3 O at 1.63 Å."}, "E": {"r2SCAN_energy_eV": 0.25, "is": "Be between the sites. Nearest to the guest are 4 O at 1.54 to 1.81 Å."}, "F": {"r2SCAN_energy_eV": 0.27, "is": "Be between the sites. Nearest to the guest are 4 O at 1.55 to 1.75 Å."}}, "hops": [{"hop": 1, "between": ["A", "C"], "largest_moves": "Be by 2.3 Å", "r2SCAN_energies_along_it_eV": [0.0, 0.19, 0.46, 0.37, 0.32, 0.25, 0.12], "is_the_highest": true}, {"hop": 2, "between": ["B", "C"], "largest_moves": "Li by 1.1 Å", "r2SCAN_energies_along_it_eV": [0.12, 0.16, 0.16, 0.14, 0.12]}, {"hop": 3, "between": ["F", "B"], "largest_moves": "Be by 1.5 Å", "r2SCAN_energies_along_it_eV": [0.27, 0.26, 0.41, 0.3, 0.12]}, {"hop": 4, "between": ["B", "F"], "largest_moves": "Be by 1.2 Å", "r2SCAN_energies_along_it_eV": [0.12, 0.34, 0.26, 0.29, 0.27]}, {"hop": 5, "between": ["A", "F"], "largest_moves": "Li by 1.2 Å and Be by 0.9 Å", "r2SCAN_energies_along_it_eV": [0.0, 0.13, 0.25, 0.27, 0.27]}], "a_sequence_of_hops_that_repeats": [1, 2, 3, 4, 3, 5], "at_the_highest_saddle": "Nearest to the guest are 3 O at 1.58 to 1.73 Å and 1 O at 1.99 Å."}, "r2SCAN_as_relaxed_by_sites_in_the_supercell_eV": {"80": 0.45, "250": 0.46, "80, for the larger cell's form and saddle": 0.45}, "structures": {"about": "The cells are the host's r²SCAN ones. The atoms are those within 4.5 Å of the guest, in Å from it, as r²SCAN relaxed them. The saddle needn't lie beside the lowest form.", "space_group": "R3c (161)", "conventional_cell_ang": [[5.137, 0.0, 0.0], [-2.568, 4.449, 0.0], [0.0, 0.0, 13.802]], "supercell_ang": [[0.0, 0.0, -13.802], [0.0, 14.829, 4.601], [12.842, 7.414, -4.601]], "lowest_form": ["Be 0.00 0.00 0.00", "O -0.89 -0.85 -0.88", "O -0.25 0.78 1.28", "O 1.14 0.66 -0.85", "Li 0.75 -0.82 2.12", "Ta 0.70 2.44 0.07", "Ta 0.70 -0.79 -2.38", "Li -1.95 0.79 -1.69", "O -0.32 -2.35 1.39", "O 1.60 -2.02 -1.01", "O -0.95 2.46 -0.91", "O -2.55 -0.79 1.38", "Ta -1.94 -2.30 0.08", "O 2.59 -0.78 1.38", "Ta -1.99 0.73 2.37", "O -0.31 0.57 -3.25", "O 2.24 2.07 1.34", "Li 3.25 0.77 -1.58", "O -0.91 -0.52 3.64", "O -2.88 2.06 1.36", "Ta 3.20 -2.20 0.00", "O 0.01 3.65 1.41", "Li 0.70 2.25 3.13", "O -0.01 -2.27 -3.27", "O -3.82 0.70 -0.94", "O 1.64 0.54 3.61", "O 2.34 -0.53 -3.25", "O -1.23 -3.74 -0.94", "Ta 3.26 0.76 2.33", "O 1.68 3.61 -0.96", "Li 0.68 -3.73 -1.60", "O -3.51 -2.01 -0.94", "Li -1.88 -2.23 3.08", "Li -1.93 3.71 0.71", "O -2.80 -0.52 -3.24", "O 2.30 -3.49 1.35", "O -1.23 2.18 3.63", "O 1.29 -2.20 3.61", "O 4.23 -0.89 -0.94", "Ta 0.68 -3.72 2.33"], "highest_saddle": ["Be 0.00 0.00 0.00", "O 0.49 0.92 -1.18", "O -0.96 0.94 0.98", "O 1.40 -0.45 0.91", "O -1.52 -0.68 -1.09", "Li -0.23 -0.70 2.02", "O 0.80 -1.82 -1.31", "Ta -0.16 2.60 -0.26", "Ta -0.15 -0.57 -2.65", "O -1.15 -2.18 1.15", "O 1.40 2.32 1.08", "Ta 2.39 -2.03 -0.29", "Li 2.42 0.97 -1.87", "Ta 2.37 0.97 2.01", "Ta -2.67 -2.03 -0.24", "Li -2.68 0.96 -1.86", "O -1.79 2.65 -1.23", "Ta -2.71 0.94 2.02", "O 0.82 0.72 3.36", "O -3.34 -0.58 1.07", "O 3.41 -0.70 -1.21", "Li -0.11 2.45 2.83", "O 1.48 -3.27 1.08", "O -1.71 -0.33 3.34", "O -1.15 0.79 -3.52", "O 1.50 -0.32 -3.54", "O 0.47 -2.02 3.36", "Li -0.14 -3.53 -1.89", "O -0.83 3.85 1.10", "O 0.84 3.80 -1.26", "Ta -0.14 -3.55 2.06", "O -0.83 -2.05 -3.57", "Li 2.41 -2.09 2.83", "O -2.05 -3.54 -1.23", "O 3.99 1.13 1.03", "Li -2.70 -2.04 2.77", "O -3.66 2.25 1.04", "O 3.33 2.66 -1.23"]}, "warnings_in_any_run_including_those_set_aside": {"cutoff_below_recommended": "The cutoff of 420 eV is below the recommended 500 eV.", "changed_orbitals": "An atom's p, d or f electrons moved to other orbitals or atoms between two SCF runs.", "barrier_in_doubt": "The path is highest at an end point, so it has no barrier, to the accuracy of force_tolerance.", "neb_end_point": "The last end point has a residual force of 0.0931 eV/Å, so the barrier from this end point is underestimated.", "lost_moment": "An atom or the cell lost its initial magnetic moment."}, "run_times": ["a first look at one charge, with several r²SCAN relaxations side by side, in our DFT code (81 atoms): 111 s on 16 vCPUs (AMD EPYC).", "a stretch of the search, which is many r²SCAN relaxations and elastic bands, in our DFT code, 2 runs (81 to 251 atoms): 2,185 to 4,259 s each on 16 vCPUs (AMD EPYC).", "r²SCAN single point, in our DFT code, 2 runs (81 atoms): 15 to 18 s each on 16 vCPUs (AMD EPYC).", "r²SCAN single point, at the higher cutoff and on the finer mesh, in our DFT code, 5 runs (251 atoms): 57 to 64 s each on 16 vCPUs (AMD EPYC).", "relaxations in r²SCAN and then in HSE06, in our DFT code, 2 runs (81 atoms): 67 to 78 s each on 16 vCPUs (AMD EPYC, Intel Xeon).", "elastic bands in r²SCAN and then in HSE06, with their ends' relaxations, in our DFT code, 3 runs (81 atoms): 233 to 359 s each on 16 vCPUs (AMD EPYC).", "HSE06 single point, in our DFT code (81 atoms): 38 s on 16 vCPUs (AMD EPYC).", "r²SCAN single points that test a closed shell against spin-polarised states, in our DFT code, 3 runs (81 to 251 atoms): 38 to 152 s each on 16 vCPUs (AMD EPYC)."]}